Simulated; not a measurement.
{"formula": "Rh2Sn", "space_group": "Pnma", "property": "Bader charges", "method": {"name": "r²SCAN, with Bader's analysis of the density", "program": "our DFT code", "known_error": "In our tests on over 100 crystals, our DFT code's and VASP's mean charges of an element differed by 0.01 e in the median, and by about 0.3 e at most, in perchlorates, where our DFT code's match a calculation with all the electrons."}, "notes": ["Sites are numbered by element in the order of the structure's list, and are given only where an element's atoms differ by 0.05 e or more.", "A Bader charge is not an oxidation state: in a salt it's usually smaller, and in an alloy it also counts how the atoms share the space.", "Our own script averages the atoms' charges, and gives any maximum of the density on a bond between two like atoms of a non-metal or metalloid to those atoms.", "Electrons between the atoms, as in an electride, count as an atom's unless the density has a maximum there.", "The values leave out spin–orbit coupling."], "caution": "The crystal's structure or ground state is in some doubt; see the notes after the results.", "values": {"mean_charges_e": {"Rh": -0.42, "Sn": 0.85}, "charges_of_unlike_sites_e": {"Rh1": -0.37, "Rh2": -0.48}, "mean_basin_volumes_Å3": {"Rh": 16.3, "Sn": 14.5}}, "structure": {"cell": {"a": 5.544, "b": 4.235, "c": 8.039}, "sites": [["Rh", "4c", 0.0463, 0.25, 0.2245], ["Rh", "4c", 0.1688, 0.25, 0.5694], ["Sn", "4c", 0.1907, 0.25, 0.8988]], "relaxed_in": "r²SCAN", "starting_structure": "a measured one from the Crystallography Open Database"}, "ground_state": {"method": "r²SCAN", "program": "our DFT code", "energy_above_hull_meV_per_atom": 0, "magnetic_order": "ferromagnetic", "kind_of_order_is_decided_in_this_method": false}, "notes_on_the_results": {"notes": ["The remaining notes are on the crystal's structure and ground state.", "The magnetic order is undecided, since the lowest states are too close to rank with confidence. DFT often gives a metal weak moments that the real one lacks, so this one's may not be real."]}, "run_times": {"this_property": ["Our DFT code, r²SCAN single point with Bader charges (12 atoms, 490 k-points, spin-polarised): 33 s on 16 vCPUs (AMD EPYC)."]}}